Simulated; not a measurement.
{"formula": "BaAg2SnSeS3", "space_group": "P1", "property": "Seebeck coefficient against doping and temperature", "of": {"carriers": "holes"}, "method": {"name": "Boltzmann equation at a constant relaxation time, on r²SCAN's bands with spin–orbit coupling and without rVV10", "program": "The DFT code and BoltzTraP2 26.3.1", "known_error": "In our tests on 18 doped crystals with gaps under 1 eV in r²SCAN, it missed 76 measured coefficients by 24 μV/K in the median, and nine in ten by under 100."}, "notes": ["BoltzTraP2 interpolated the bands from 357 k-points that symmetry leaves distinct, and misses further points near the edges by about 1 meV.", "Each mass is that of one parabolic band with as many holes and the same conductivity or Seebeck coefficient. Those are of the holes alone, and count the undoped crystal's own among them.", "The values without an axis are for grains of all orientations side by side. In so low a symmetry the axes are the conductivity's principal ones, which are found anew at each doping and temperature.", "While one sign of carrier conducts, the coefficient depends on how the relaxation time changes with energy, and not on its length. The second set of values has scattering in proportion to the density of states, which in doped crystals missed measurements by more, nearly always falling short, and sometimes had the wrong sign.", "The highest power factor is sought among the dopings of 10¹⁷ to 10²¹ per cm³ that give the coefficient the carriers' own sign, and leave the Fermi level within 0.5 eV of the gap.", "Doping only moves the Fermi level in the static crystal's bands, which is crude at 10²¹ per cm³. Phonon drag and polarons are left out, and whether the crystal can be so doped or so heated isn't calculated.", "The remaining notes are on the crystal's structure and ground state.", "r²SCAN+rVV10 puts Cu's and Ag's filled d levels too high, so such a compound's gap is typically 0.6 to 1.1 eV too narrow, and can close."], "caution": "Some of these results are doubtful; see the notes after them.", "values": {"net_doping_per_cm3": [1e+18, 1e+19, 1e+20, 1e+21], "seebeck_coefficient_microvolt_per_K": {"300 K": [396, 207, 66, null], "600 K": [487, 293, 122, null], "900 K": [332, 344, 166, null]}, "seebeck_coefficient_with_scattering_by_density_of_states_microvolt_per_K": {"300 K": [345, 161, 38, null], "600 K": [432, 241, 79, null], "900 K": [197, 285, 113, null]}, "seebeck_coefficient_by_axis_microvolt_per_K": {"best conducting": {"300 K": [397, 207, 67, null], "600 K": [488, 294, 122, null], "900 K": [352, 345, 165, null]}, "second": {"300 K": [396, 206, 66, null], "600 K": [486, 293, 122, null], "900 K": [326, 344, 166, null]}, "third": {"300 K": [396, 206, 67, null], "600 K": [486, 293, 123, null], "900 K": [302, 344, 167, null]}}, "conductivity_over_relaxation_time_1e18_per_ohm_m_s": {"300 K": [0.061, 0.61, 5.6, null], "600 K": [0.058, 0.57, 5.4, null], "900 K": [0.077, 0.54, 5.1, null]}, "conductivity_over_relaxation_time_by_axis_1e18_per_ohm_m_s": {"best conducting": {"300 K": [0.081, 0.8, 7.4, null], "600 K": [0.076, 0.76, 7.1, null], "900 K": [0.099, 0.72, 6.8, null]}, "second": {"300 K": [0.069, 0.68, 6.3, null], "600 K": [0.065, 0.65, 6.0, null], "900 K": [0.089, 0.61, 5.7, null]}, "third": {"300 K": [0.034, 0.34, 3.1, null], "600 K": [0.032, 0.32, 3.0, null], "900 K": [0.045, 0.3, 2.9, null]}}, "undoped_seebeck_coefficient_microvolt_per_K": {"600 K": -108, "900 K": -52}, "undoped_seebeck_coefficient_with_scattering_by_density_of_states_microvolt_per_K": {"600 K": -284, "900 K": -176}, "undoped_seebeck_coefficient_by_axis_microvolt_per_K": {"best conducting": {"600 K": -173, "900 K": -103}, "second": {"600 K": 3, "900 K": 42}, "third": {"600 K": -164, "900 K": -104}}, "undoped_conductivity_over_relaxation_time_1e18_per_ohm_m_s": {"600 K": 0.0037, "900 K": 0.058}, "undoped_conductivity_over_relaxation_time_by_axis_1e18_per_ohm_m_s": {"best conducting": {"600 K": 0.0049, "900 K": 0.077}, "second": {"600 K": 0.004, "900 K": 0.062}, "third": {"600 K": 0.0023, "900 K": 0.036}}, "undoped_carriers_of_each_sign_per_cm3": {"600 K": 2.6e+16, "900 K": 4.7e+17}, "fermi_level_below_the_valence_band_top_eV": {"300 K": [-0.05, 0.02, 0.15, null], "600 K": [-0.16, -0.04, 0.14, null], "900 K": [-0.28, -0.11, 0.11, null]}, "conductivity_mass_in_electron_masses": {"300 K": [0.46, 0.46, 0.51, null], "600 K": [0.49, 0.49, 0.52, null], "900 K": [0.52, 0.52, 0.55, null]}, "seebeck_mass_in_electron_masses": {"300 K": [0.47, 0.47, 0.49, null], "600 K": [0.48, 0.48, 0.5, null], "900 K": [0.49, 0.5, 0.51, null]}, "highest_power_factor_over_relaxation_time_1e10_W_per_m_K2_s": {"300 K": 2.9, "600 K": 8.1, "900 K": 14}, "doping_at_that_power_factor_per_cm3": {"300 K": 3e+19, "600 K": 8e+19, "900 K": 2e+20}, "seebeck_coefficient_at_that_power_factor_microvolt_per_K": {"300 K": 130, "600 K": 134, "900 K": 138}, "gap_of_these_bands_eV": 0.68}, "structure": {"cell": {"a": 6.4, "b": 6.44, "c": 6.487, "alpha": 115.2, "beta": 111.86, "gamma": 101.19}, "sites": [["Ag", "1a", 0, 0, 0], ["Ag", "1a", 0.3861, 0.356, 1.0005], ["Ba", "1a", 0.7019, 0.1931, 0.512], ["Sn", "1a", 0.1956, 0.6853, 0.4907], ["Se", "1a", 0.2312, 0.7214, 0.9069], ["S", "1a", 0.1741, 0.0612, 0.5101], ["S", "1a", 0.5612, 0.6531, 0.4849], ["S", "1a", 0.8306, 0.3162, 0.105]], "relaxed_in": "r²SCAN+rVV10", "starting_structure": "a calculated one from the Open Quantum Materials Database"}, "ground_state": {"method": "r²SCAN+rVV10", "program": "dft", "energy_above_hull_meV_per_atom": 4, "magnetic_order": "none"}, "notes_on_the_results": {"notes": ["The undoped crystal's own electrons and holes change the coefficient by 10 μV/K or more up to 10¹⁸ per cm³ at 900 K, and the second set's often at heavier doping and lower temperature too. Those values hang on the gap, and on giving electrons and holes the same relaxation time. r²SCAN usually makes a gap too narrow. HSE06 gives these bands a gap of 1.21 eV.", "The bands have a gap of 0.68 eV, against a gap of 0.68 eV without spin–orbit coupling.", "Within 0.3 eV of their top, the valence bands have maxima at the zone-boundary point k = (0.5, 0.5, −0.5) (one valley). Here k is in the reciprocal axes of the conventional cell. Valleys with a barrier of under 15 meV between them count as one.", "The undoped values hang on the gap, and the coefficient above all on the assumption that electrons and holes have the same relaxation time. At 600 K they hold only for a perfect crystal, since a real one's defects can outnumber so few carriers. At 300 K the gap is too wide for the sums to give them.", "A null Seebeck coefficient at one doping is where the Fermi level would lie over 0.5 eV beyond the gap, which wasn't calculated."]}, "run_times": {"this_property": ["r²SCAN single point (8 atoms, 4×4×4 k-mesh): 13 s on 4 vCPUs (AMD EPYC).", "r²SCAN single point (8 atoms, 6×6×6 k-mesh): 13 s on 16 vCPUs (AMD EPYC).", "r²SCAN single point with band energies (8 atoms, 5×5×5 k-mesh, bands at 373 k-points): 24 s on 16 vCPUs (AMD EPYC).", "r²SCAN single point with band energies, 2 runs (8 atoms, 5×5×5 k-mesh): 21 s (bands at 15 k-points) and 25 s (bands at 30 k-points) on 4 vCPUs (AMD EPYC).", "r²SCAN+SOC single point with band energies, 3 runs (8 atoms, 5×5×5 k-mesh): from 42 s (bands at 112 k-points) to 61 s (bands at 142 k-points) on 16 vCPUs (AMD EPYC), summing to 2.6 min.", "BoltzTraP2, band interpolation and Boltzmann transport (8 atoms, 6 bands, 357 irreducible k-points): 6 s on 4 vCPUs (AMD EPYC).", "BoltzTraP2, band interpolation and search for valleys (8 atoms, 6 bands, 357 irreducible k-points): 4 s on 4 vCPUs (AMD EPYC).", "Together these used 56 vCPU-minutes."]}}